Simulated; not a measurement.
{"step": "CHCHC(CHC)CHCH* → CHCHC(CHC)CHC* + H*", "face": "Co(0001)", "about": "Part of a network of reactions for the thermal atomic layer deposition of Co on itself. The slab was cut from the crystal at rev-vdW-DF2's lattice (a = 2.478, c = 4.003 Å), and is 6.0 Å thick, with its lowest 50% of atoms held. It's a magnet in rev-vdW-DF2, with up to 1.7 μB on an atom, and the learned potentials that proposed its structures take no spin. In rev-vdW-DF2's tests of this slab with Cl, CO and an adatom, a finer k-mesh than the energies' moved an energy of adsorption by up to 0.02 eV (1.2%), a wider cell (where the site was the same) by 0.01 eV (0.7%), and more held layers by 0.02 eV (0.9%), where the percentages are of those energies' mean size. r²SCAN+rVV10 makes the clean slab a stronger magnet than rev-vdW-DF2 does (1.80 μB an atom against 1.67), and can stand apart on it: counted from CH₄ and H₂, it puts a C atom 0.67 eV higher, against at most 0.13 on the pure metals without spin.", "method": "Plane-wave PAW DFT in our DFT code. rev-vdW-DF2 made the structures and vibrations, from starts that learned potentials proposed, and r²SCAN+rVV10, optB88-vdW and RPBE are single points on those structures. optB88-vdW is close kin to rev-vdW-DF2, so their agreement shows little, and RPBE has no dispersion, so it binds large fragments too weakly. A star marks what is adsorbed. Each fragment is alone in its cell on a clean face, where a film that grows is crowded and rough. Energies are electronic, with no zero-point energy unless they say so. The slab is Co64, with its lowest 32 atoms held, in a cell of 0.85 nm² by 22.5 Å, with a dipole correction. Its k-mesh is 2×2 shifted for structures and 3×3 shifted for energies, which are extrapolated from a Gaussian smearing of 0.2 eV. Each energy had a search for lower electronic states. rev-vdW-DF2's also tested for a magnet, and the other methods have spin only where it found one. Wavenumbers are with the slab held still, so by the reduced mass the stretch of a bond to one of its atoms is too low, by up to about half where that atom is much the lighter. Reactants and products are each at their lowest found, and apart, from runs that aren't among those timed here. Atoms count as bonded within 1.22 times the sum of their covalent radii plus 0.1 Å, and hollows of different stacking aren't told apart.", "search": "The learned potential PET-MAD began 18 scans and 40 guesses with the bonds half made, and refined the lowest, which it also tried at 24 other places. Another learned potential climbed from 32 copies of the lowest tops. DFT tried 3 of the lowest paths, and a lower one may exist. Moves between sites and conformers are taken to be faster than the step. One calculator jumped between all these structures, which is the likely cause of any warning on its trajectory's energy.", "known_errors": ["Against 15 barriers of small molecules on Ru, Rh, Ir and NiAl, derived from measurements (three are those of functionals that match molecular beams, one of them RPBE), the mean absolute error was 0.41 eV (46% of the mean size) in rev-vdW-DF2, 0.50 (55%) in r²SCAN+rVV10, 0.35 (39%) in optB88-vdW and 0.16 (18%) in RPBE. On average rev-vdW-DF2 put the 7 from the gas 0.56 eV (77%) too low, the 5 splittings on the surface 0.29 eV (31%) too low and the 3 recombinations 0.28 eV (22%) too high. In rev-vdW-DF2, 29 differences between them of over 0.2 eV (0.87 on average) were 58% off, and 86% had the right sign. So rev-vdW-DF2 missed our pass mark (0.2 eV and 25%, with differences under 50% off and 85% right in sign). RPBE met it. Trends between faces are barely tested. No measured case had a halogen, a precursor or a large ligand, or was on Mo or a silicide.", "A random 162 steps were searched again on PET-MAD alone, about three times as hard and from another seed. In rev-vdW-DF2 its top was over 0.1 eV lower (about 14% of a typical barrier) in 24, and that much higher in 11. Only 10 of the lower ones were converged saddles that lead to the products, and those were at most 0.5 eV lower.", "As a test of the program alone, VASP made r²SCAN+rVV10 single points on the same structures for 1099 steps of smaller fragments without spin. Its barriers differed from our DFT code's by a mean 0.004 eV (0.6% of their mean size), and by at most 0.03."], "outcome": "The top is a saddle that was converged on DFT's forces, with a negative curvature along its mode. DFT relaxations from its two sides gave the structures before and after it. Those could stop at 0.05 eV/Å, so either may be a shelf and no true minimum.", "top_above_the_reactants_eV": {"rev-vdW-DF2": 0.48, "r²SCAN+rVV10": 0.68, "optB88-vdW": 0.52, "RPBE": 0.57, "range": "0.20 eV, 36% of their mean size (0.20 eV without RPBE)"}, "reaction_energy_eV": {"rev-vdW-DF2": -0.01, "r²SCAN+rVV10": 0.11, "optB88-vdW": 0.01, "RPBE": 0.04, "range": "0.12 eV, of values near zero (0.12 eV without RPBE)", "signs": "too near zero to tell"}, "rates": {"about": "By transition-state theory, at kT/h over the highest in free energy of the top and the two sides, with no tunnelling, diffusion or count of equivalent paths. Where two fragments meet, a constant is per site, and is to be multiplied by both coverages. The adsorbate's atoms vibrate harmonically on a rigid slab, with imaginary modes and those under 50 cm⁻¹ raised to that, which understates the entropy of what is loosely bound.", "°C": [200, 300, 400], "forward": {"rev-vdW-DF2_zero_point_change_to_the_top_eV": -0.12, "rev-vdW-DF2_prefactor_over_the_top_at_300_°C_per_s": "1.2e+13", "log10_rate_constant_per_s": {"rev-vdW-DF2": [9.1, 9.8, 10.4], "r²SCAN+rVV10": [7.0, 8.1, 8.9], "optB88-vdW": [8.7, 9.5, 10.1], "RPBE": [8.2, 9.1, 9.8], "range": [2.1, 1.7, 1.5], "range_without_RPBE": [2.1, 1.7, 1.5]}}, "backward": {"rev-vdW-DF2_zero_point_change_to_the_top_eV": -0.03, "rev-vdW-DF2_prefactor_over_the_top_at_300_°C_per_s": "1.4e+13", "log10_rate_constant_per_s": {"rev-vdW-DF2": [8.1, 9.0, 9.7], "r²SCAN+rVV10": [7.3, 8.4, 9.1], "optB88-vdW": [8.0, 8.9, 9.6], "RPBE": [7.8, 8.8, 9.5], "range": [0.8, 0.6, 0.6], "range_without_RPBE": [0.8, 0.6, 0.6]}}}, "in_rev-vdW-DF2": {"apart": {"CHCHC(CHC)CHCH*": "C to 3 Co (×3); C to 1 Co (×4)", "CHCHC(CHC)CHC*": "C to 3 Co (×3); C to 1 Co (×4)", "H*": "H to 3 Co"}, "along_the_path": {"before": {"eV_against_the_top_on_the_structures_mesh": -0.47, "parting_C11–H12_Å": 1.14, "bonded": "C to 3 Co (×3); C to 1 Co (×4)"}, "top": {"eV_against_the_top_on_the_structures_mesh": 0.0, "parting_C11–H12_Å": 1.69, "bonded": "C to 3 Co (×3); C to 1 Co (×4); H to 1 Co"}, "after": {"eV_against_the_top_on_the_structures_mesh": -0.47, "parting_C11–H12_Å": 2.85, "bonded": "C to 3 Co (×3); C to 1 Co (×4); H to 3 Co"}}, "at_the_top": {"bonds_to_the_slab_Å": {"C1–Co(s)": [1.82, 1.86, 1.96], "C2–Co(s)": [2.02], "C4–Co(s)": [2.37], "C5–Co(s)": [2.09], "C7–Co(s)": [1.95, 2.03, 2.15], "C9–Co(s)": [2.05], "C11–Co(s)": [1.85, 1.88, 1.95], "H12–Co(s)": [1.52]}, "own_bonds_Å": {"C1–C2": 1.41, "C2–C4": 1.45, "C4–C5": 1.46, "C5–C7": 1.43, "C4–C9": 1.47, "C9–C11": 1.42}, "bader_charge_e": -1.57, "bader_charges_e": {"C1": -0.47, "C2": -0.1, "C4": -0.06, "C5": -0.1, "C7": -0.42, "C9": -0.1, "C11": -0.42}, "work_function_eV": {"clean": 5.21, "with_it": 4.46}, "d_band_centre_of_the_bonded_atoms_when_clean_eV": -1.39, "moment_of_the_cell_μB": {"clean": 106.89, "with_it": 101.48}, "largest_move_of_a_slab_atom_Å": 0.15, "wavenumbers_cm-1": "744i 198 216 288 310 329 356 395 431 453 465 494 513 549 592 620 692 716 753 770 818 865 1045 1115 1148 1167 1183 1253 1276 1338 1358 1834 2694 3004 3027 3039", "structure_Å": "C1 0.00 0.00 1.21; C2 1.05 -0.58 1.97; H3 1.80 0.00 2.51; C4 1.13 -2.03 1.99; C5 2.44 -2.68 2.13; H6 2.50 -3.55 2.79; C7 3.62 -2.17 1.51; H8 4.56 -2.59 1.97; C9 -0.11 -2.82 1.99; H10 -0.14 -3.75 2.57; C11 -1.23 -2.32 1.27; H12 -2.55 -3.31 1.60; Co(s) -1.28 -0.82 0.14; Co(s) 1.27 -0.82 -0.03; Co(s) -0.03 1.38 0.02; Co(s) 2.48 -3.04 0.07; Co(s) 4.94 -3.00 0.03; Co(s) 3.71 -0.83 0.10; Co(s) 0.01 -3.05 -0.04; Co(s) -2.50 -3.00 0.11"}}, "doubts": ["Some of these results are doubtful; see the notes after them."], "notes_on_the_results": {"doubts": ["CHCHC(CHC)CHCH* changes the cell's moment by -4.5 μB in rev-vdW-DF2, but by -1.7 in r²SCAN+rVV10, so their magnetic states may differ.", "CHCHC(CHC)CHC* changes the cell's moment by -5.2 μB in rev-vdW-DF2, but by -2.0 in r²SCAN+rVV10, so their magnetic states may differ.", "The top changes the cell's moment by -5.4 μB in rev-vdW-DF2, but by -2.2 in r²SCAN+rVV10, so their magnetic states may differ."]}, "run_times": ["a search for a fragment's poses with the learned potential PET-MAD (76 atoms): 763 s on 16 vCPUs (AMD EPYC).", "a search for a step's saddles with the learned potential PET-MAD (76 atoms): 875 s on 16 vCPUs (Intel Xeon).", "rev-vdW-DF2 search for a saddle and its ends in our DFT code, with the learned potential PET-MAD choosing the steps (76 atoms): 1,362 s on 16 vCPUs (Intel Xeon).", "rev-vdW-DF2 relaxation of a slab in our DFT code (64 atoms): 82 s on 16 vCPUs (Intel Xeon).", "rev-vdW-DF2 single point on a slab in our DFT code, with a search for lower electronic states, 3 runs (64 to 76 atoms): 138 to 294 s each on 16 vCPUs (Intel Xeon).", "r²SCAN+rVV10 single point on a slab in our DFT code, with a search for lower electronic states, 2 runs (64 to 76 atoms): 241 to 295 s each on 16 vCPUs (AMD EPYC).", "optB88-vdW single point on a slab in our DFT code, with a search for lower electronic states, 2 runs (64 to 76 atoms): 277 to 373 s each on 16 vCPUs (Intel Xeon).", "RPBE single point on a slab in our DFT code, with a search for lower electronic states, 2 runs (64 to 76 atoms): 124 to 493 s each on 16 vCPUs (AMD EPYC, Intel Xeon).", "searches for saddles and their ends with a learned potential, and not DFT (76 atoms): 15 s on one shared H100.", "rev-vdW-DF2 force constants of an adsorbate by finite differences in our DFT code, 2 runs (76 atoms): 706 to 1,125 s each on 16 vCPUs (AMD EPYC, Intel Xeon)."]}